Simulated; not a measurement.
{"material": "amorphous Ga₁O₁.₂₉N₀.₁₄ on InAs", "family": "amorphous insulators on silicon, germanium and other cubic channels", "design": {"channel": "InAs", "host": "Ga", "guest": null, "share": 0.3, "nitrogen": 0.1}, "what": "one periodic stack of amorphous Ga₁O₁.₂₉N₀.₁₄ and InAs(001), with two interfaces", "formula": "Ga76In48As40N12O108", "method": "A stack is periodic, with two abrupt interfaces on InAs(001), and has no native oxide, interlayer, hydrogen or fixed charge. Both of the channel's faces end in In. The insulator has just enough extra anions to take the electrons of the faces' cut bonds. The insulator was melted and quenched between the faces by the learned potential PET-MAD, with every mass set to 25 u, under restraints that keep the channel whole, its back bonds free of anions, the anions apart and the film unpolarised. Then r²SCAN relaxed it for up to about eight steps at one k-point, with the channel's inner planes held, and lined up the two sides by the potentials at their atoms. The insulator's edges are medians over 6 cells of the glass alone, which PET-MAD quenched and r²SCAN relaxed. They are from PBE0 with 1/ε∞ of exact exchange, in one snapshot of PET-MAD's zero-point and 300 K vibrations. The channel's edges are HSE06's at r²SCAN's lattice, with the valence edge raised as spin–orbit coupling raises r²SCAN's. The code is our DFT code, but for the channel's lattice and spin–orbit shift and the glass's ε∞, which are VASP's.", "check_against_measurements": {"summary": "This method failed its check, against internal photoemission from one group on 12 channels and photoemission from seven groups on silicon. Between channels, a change in the insulator's conduction edge over the channel's valence edge was 0.68 eV off (root mean square), where 0.5 was allowed and predicting no change gives 0.70. A change of insulator was 0.69 eV off for electrons, against 0.64, and 0.87 for holes, against 0.92. Without silica, both were about twice as far off as predicting no change. Against internal photoemission, the conduction edges of insulators other than silica lay 0.5 eV too low on silicon, on average, and 0.5 eV too high on germanium. Barriers for holes were 0.7 eV too high on average, and Al₂O₃'s and HfO₂'s on silicon 0.9 to 2.3 eV too high. Nine of the alloy channels weren't compared, SiGe among them. The channel's gap, which the barrier for electrons subtracts, is unchecked, as are the density, the permittivity and the bonds.", "properties": {}}, "caveats": ["The potential feels no long-range field, and it sets where the ions near the interface end up, and so the interface's dipole. Melting eight pairs again in r²SCAN moved their mean barriers by up to 0.7 eV, and the standard errors leave that out.", "A stack has a gap if r²SCAN gives it over 0.3 eV at its one k-point. The others are averaged in, and the mean is unsound if they are the majority.", "By our own rule, a cell is partly crystallised if its cations' strongest Bragg peak is over half a perfect crystal's. Glassy ones have 0.15 to 0.4 of it, and some lie between.", "The hybrid's gaps of these glasses can miss those of real films by about 2 eV either way. Silica's is 9.9 eV against a measured 8.9 (Afanas'ev and Stesmans, 2000)."], "this_stack": {"electron_barrier_ev": 1.472, "hole_barrier_ev": 2.576, "r2scan_gap_at_one_k_point_ev": 1.157}, "mean_of_all_stacks": {"electron_barrier_ev": 1.185, "hole_barrier_ev": 2.867, "percent_with_a_gap": 100.0}, "partly_crystallised": false, "strongest_bragg_peak_of_the_cations": 0.213, "mean_atom_of_the_channel_faces": {"bonds_to_insulator_anions": 2.438, "bonds_to_insulator_cations": 0.375, "bonds_along_the_face": 0.0, "share_with_under_four_bonds": 0.0}, "largest_force_left_ev_angstrom": 0.117, "quench_ps": 14.7, "structure_from_learned_potential": {"lattice_angstrom": [[12.219, 0.0, 0.0], [0.0, 12.219, 0.0], [0.0, 0.0, 34.179]], "sites_fractional": [["In", 0.9959, 0.9913, 0.4579], ["In", 0.2224, 0.2179, 0.4459], ["In", 0.021, 0.5191, 0.4521], ["In", 0.2757, 0.7912, 0.4496], ["In", 0.5119, 0.9998, 0.4403], ["In", 0.713, 0.2281, 0.4491], ["In", 0.5145, 0.5157, 0.4412], ["In", 0.7647, 0.7945, 0.4418], ["As", 0.1164, 0.3712, 0.4047], ["As", 0.3723, 0.1265, 0.4018], ["As", 0.1212, 0.8815, 0.4061], ["As", 0.3688, 0.6347, 0.4048], ["As", 0.6274, 0.375, 0.4008], ["As", 0.8727, 0.1265, 0.4079], ["As", 0.6259, 0.8802, 0.3932], ["As", 0.8811, 0.6344, 0.404], ["In", 0.9922, 0.2477, 0.3591], ["In", 0.2474, 0.9997, 0.3576], ["In", 0.0038, 0.7525, 0.3578], ["In", 0.2462, 0.4976, 0.3597], ["In", 0.4982, 0.2518, 0.3568], ["In", 0.7598, 0.0117, 0.3564], ["In", 0.4954, 0.7452, 0.3559], ["In", 0.7585, 0.5064, 0.3582], ["As", 0.125, 0.125, 0.3128], ["As", 0.375, 0.375, 0.3128], ["As", 0.125, 0.625, 0.3128], ["As", 0.375, 0.875, 0.3128], ["As", 0.625, 0.125, 0.3128], ["As", 0.875, 0.375, 0.3128], ["As", 0.625, 0.625, 0.3128], ["As", 0.875, 0.875, 0.3128], ["In", 0.0, 0.0, 0.2681], ["In", 0.25, 0.25, 0.2681], ["In", 0.0, 0.5, 0.2681], ["In", 0.25, 0.75, 0.2681], ["In", 0.5, 0.0, 0.2681], ["In", 0.75, 0.25, 0.2681], ["In", 0.5, 0.5, 0.2681], ["In", 0.75, 0.75, 0.2681], ["As", 0.125, 0.375, 0.2234], ["As", 0.375, 0.125, 0.2234], ["As", 0.125, 0.875, 0.2234], ["As", 0.375, 0.625, 0.2234], ["As", 0.625, 0.375, 0.2234], ["As", 0.875, 0.125, 0.2234], ["As", 0.625, 0.875, 0.2234], ["As", 0.875, 0.625, 0.2234], ["In", 0.0, 0.25, 0.1787], ["In", 0.25, 0.0, 0.1787], ["In", 0.0, 0.75, 0.1787], ["In", 0.25, 0.5, 0.1787], ["In", 0.5, 0.25, 0.1787], ["In", 0.75, 0.0, 0.1787], ["In", 0.5, 0.75, 0.1787], ["In", 0.75, 0.5, 0.1787], ["As", 0.125, 0.125, 0.1341], ["As", 0.375, 0.375, 0.1341], ["As", 0.125, 0.625, 0.1341], ["As", 0.375, 0.875, 0.1341], ["As", 0.625, 0.125, 0.1341], ["As", 0.875, 0.375, 0.1341], ["As", 0.625, 0.625, 0.1341], ["As", 0.875, 0.875, 0.1341], ["In", 0.0012, 0.9974, 0.0905], ["In", 0.2611, 0.2429, 0.0924], ["In", 0.9937, 0.5113, 0.0893], ["In", 0.2433, 0.7557, 0.0883], ["In", 0.4931, 0.0071, 0.0887], ["In", 0.7426, 0.2564, 0.0901], ["In", 0.4998, 0.5007, 0.0864], ["In", 0.7562, 0.7411, 0.0888], ["As", 0.1308, 0.3734, 0.0555], ["As", 0.3843, 0.1445, 0.0409], ["As", 0.1196, 0.8844, 0.0403], ["As", 0.3464, 0.6124, 0.0437], ["As", 0.6429, 0.3837, 0.0396], ["As", 0.8676, 0.1211, 0.0489], ["As", 0.6153, 0.8648, 0.0491], ["As", 0.8947, 0.6453, 0.0391], ["In", 0.0083, 0.2456, 0.0142], ["In", 0.2228, 0.0428, 0.0038], ["In", 0.9968, 0.7966, 0.9821], ["In", 0.2332, 0.4565, 0.9961], ["In", 0.4988, 0.2889, 0.9906], ["In", 0.7525, 0.9813, 0.009], ["In", 0.4864, 0.7337, 0.009], ["In", 0.8172, 0.4798, 0.9988], ["O", 0.6583, 0.8607, 0.9058], ["O", 0.0494, 0.5239, 0.7221], ["Ga", 0.5628, 0.6716, 0.6348], ["O", 0.0791, 0.6755, 0.9507], ["O", 0.067, 0.6331, 0.8102], ["Ga", 0.092, 0.0476, 0.8176], ["N", 0.591, 0.3987, 0.7252], ["Ga", 0.9985, 0.9399, 0.8889], ["O", 0.177, 0.4839, 0.6522], ["O", 0.4494, 0.7483, 0.5237], ["O", 0.6032, 0.1135, 0.4719], ["O", 0.1786, 0.0126, 0.8587], ["Ga", 0.8796, 0.373, 0.648], ["Ga", 0.7511, 0.5266, 0.8448], ["Ga", 0.6939, 0.5268, 0.5793], ["Ga", 0.3034, 0.9521, 0.8417], ["Ga", 0.4896, 0.9292, 0.7803], ["O", 0.0662, 0.4209, 0.7897], ["Ga", 0.605, 0.947, 0.8621], ["Ga", 0.8688, 0.1663, 0.7381], ["Ga", 0.8241, 0.3307, 0.8162], ["Ga", 0.7894, 0.9286, 0.9265], ["Ga", 0.8748, 0.1899, 0.9012], ["O", 0.2602, 0.8182, 0.8178], ["Ga", 0.4597, 0.4849, 0.6014], ["Ga", 0.1285, 0.9719, 0.5471], ["O", 0.4651, 0.8272, 0.9565], ["Ga", 0.0588, 0.5667, 0.6694], ["N", 0.2422, 0.2645, 0.5092], ["Ga", 0.8201, 0.6307, 0.6585], ["O", 0.7254, 0.6799, 0.8437], ["N", 0.583, 0.4173, 0.5758], ["O", 0.2765, 0.5879, 0.7682], ["Ga", 0.8269, 0.0637, 0.827], ["O", 0.8363, 0.4723, 0.936], ["Ga", 0.0917, 0.7453, 0.6076], ["Ga", 0.4371, 0.0009, 0.5977], ["Ga", 0.1396, 0.1576, 0.6954], ["Ga", 0.5541, 0.3615, 0.5244], ["O", 0.6377, 0.6255, 0.4641], ["O", 0.8225, 0.2049, 0.8469], ["O", 0.0714, 0.11, 0.5589], ["O", 0.2452, 0.7553, 0.5086], ["O", 0.8403, 0.8683, 0.974], ["Ga", 0.9261, 0.9115, 0.7652], ["O", 0.9985, 0.2721, 0.9118], ["O", 0.3591, 0.1439, 0.5896], ["Ga", 0.0848, 0.2149, 0.5174], ["Ga", 0.817, 0.7558, 0.5926], ["Ga", 0.7101, 0.3275, 0.7027], ["O", 0.863, 0.0747, 0.6078], ["O", 0.3628, 0.4077, 0.7093], ["Ga", 0.5749, 0.7529, 0.9284], ["Ga", 0.3601, 0.2535, 0.6272], ["O", 0.464, 0.6369, 0.5924], ["Ga", 0.7173, 0.035, 0.5907], ["O", 0.647, 0.8405, 0.4907], ["Ga", 0.9537, 0.1155, 0.6515], ["Ga", 0.8108, 0.8056, 0.8432], ["O", 0.8395, 0.9325, 0.4707], ["Ga", 0.4781, 0.5083, 0.9453], ["O", 0.7281, 0.337, 0.6468], ["Ga", 0.1258, 0.5953, 0.7613], ["O", 0.0664, 0.8054, 0.863], ["Ga", 0.1992, 0.612, 0.5115], ["O", 0.5855, 0.9856, 0.6167], ["O", 0.3331, 0.4042, 0.6042], ["O", 0.7873, 0.6961, 0.7079], ["O", 0.1349, 0.3046, 0.7209], ["Ga", 0.431, 0.3353, 0.7522], ["O", 0.034, 0.8938, 0.5139], ["Ga", 0.3565, 0.7204, 0.5688], ["Ga", 0.2202, 0.4685, 0.8975], ["Ga", 0.8396, 0.3678, 0.5218], ["O", 0.6097, 0.0095, 0.7726], ["O", 0.1462, 0.1547, 0.7872], ["O", 0.5226, 0.6957, 0.884], ["Ga", 0.3691, 0.1087, 0.9183], ["O", 0.4643, 0.1888, 0.7496], ["Ga", 0.9389, 0.4329, 0.7467], ["O", 0.7421, 0.2482, 0.9214], ["Ga", 0.6314, 0.1367, 0.9234], ["O", 0.8609, 0.0479, 0.7743], ["O", 0.4778, 0.2304, 0.5255], ["O", 0.453, 0.4354, 0.4922], ["N", 0.9785, 0.1335, 0.7038], ["O", 0.6561, 0.4866, 0.8816], ["O", 0.121, 0.1634, 0.9777], ["O", 0.3984, 0.9743, 0.8856], ["O", 0.6947, 0.032, 0.9549], ["Ga", 0.5895, 0.9216, 0.6673], ["Ga", 0.2132, 0.5035, 0.5953], ["Ga", 0.7843, 0.6647, 0.7617], ["Ga", 0.3477, 0.9699, 0.699], ["N", 0.9609, 0.701, 0.5739], ["Ga", 0.709, 0.4002, 0.9192], ["O", 0.5311, 0.7874, 0.6631], ["O", 0.359, 0.5458, 0.911], ["Ga", 0.3841, 0.9052, 0.5226], ["O", 0.6474, 0.1771, 0.5812], ["Ga", 0.3381, 0.1576, 0.5362], ["O", 0.7165, 0.1838, 0.7222], ["Ga", 0.1486, 0.2459, 0.9329], ["N", 0.712, 0.6405, 0.6167], ["Ga", 0.5847, 0.7133, 0.5088], ["O", 0.8742, 0.8405, 0.8903], ["Ga", 0.3182, 0.1381, 0.7694], ["O", 0.7668, 0.8778, 0.5692], ["O", 0.8594, 0.541, 0.7711], ["O", 0.8633, 0.7772, 0.6433], ["Ga", 0.3376, 0.7321, 0.7811], ["O", 0.6808, 0.618, 0.5357], ["O", 0.2639, 0.0166, 0.5264], ["O", 0.3058, 0.0046, 0.9528], ["O", 0.9566, 0.3843, 0.9859], ["O", 0.6359, 0.6309, 0.7782], ["O", 0.8892, 0.0456, 0.9151], ["Ga", 0.1105, 0.7857, 0.8114], ["Ga", 0.9798, 0.749, 0.52], ["O", 0.264, 0.0857, 0.7217], ["O", 0.954, 0.2584, 0.6249], ["O", 0.2403, 0.2469, 0.6594], ["Ga", 0.1004, 0.8035, 0.7033], ["Ga", 0.4964, 0.4101, 0.6814], ["N", 0.4168, 0.651, 0.8224], ["Ga", 0.3504, 0.5133, 0.81], ["O", 0.3466, 0.9926, 0.6432], ["O", 0.213, 0.8943, 0.6866], ["O", 0.0555, 0.6367, 0.4959], ["Ga", 0.124, 0.7615, 0.9106], ["O", 0.0649, 0.5067, 0.888], ["Ga", 0.1982, 0.9628, 0.637], ["O", 0.8448, 0.7245, 0.4951], ["O", 0.3022, 0.2899, 0.7801], ["Ga", 0.2287, 0.3774, 0.6858], ["O", 0.8304, 0.4644, 0.5658], ["Ga", 0.6075, 0.4805, 0.7713], ["N", 0.1599, 0.4023, 0.9432], ["O", 0.2462, 0.4697, 0.8449], ["O", 0.7243, 0.052, 0.5351], ["O", 0.1358, 0.7458, 0.7516], ["O", 0.3725, 0.024, 0.8004], ["Ga", 0.3531, 0.8823, 0.9275], ["O", 0.858, 0.377, 0.7032], ["O", 0.4793, 0.0191, 0.5414], ["N", 0.9392, 0.2586, 0.5294], ["O", 0.5603, 0.6331, 0.9629], ["O", 0.2816, 0.7667, 0.9029], ["Ga", 0.7719, 0.5915, 0.4922], ["O", 0.0823, 0.4742, 0.5721], ["O", 0.4994, 0.0052, 0.701], ["O", 0.8655, 0.4762, 0.4838], ["O", 0.3953, 0.4253, 0.9812], ["O", 0.6959, 0.3251, 0.5037], ["O", 0.5151, 0.5309, 0.6509], ["O", 0.8856, 0.4484, 0.8452], ["Ga", 0.9932, 0.4242, 0.9319], ["O", 0.1053, 0.0761, 0.6471], ["O", 0.059, 0.9185, 0.7895], ["Ga", 0.5687, 0.6977, 0.8287], ["Ga", 0.1513, 0.3024, 0.7752], ["O", 0.7014, 0.417, 0.8076], ["N", 0.0811, 0.713, 0.6606], ["O", 0.2096, 0.5008, 0.4732], ["O", 0.6041, 0.0885, 0.8746], ["O", 0.4025, 0.8385, 0.7501], ["O", 0.2903, 0.5241, 0.5435], ["Ga", 0.9572, 0.5418, 0.5848], ["O", 0.7452, 0.9435, 0.838], ["O", 0.3636, 0.8714, 0.5768], ["O", 0.0921, 0.128, 0.4721], ["Ga", 0.9374, 0.1813, 0.5762], ["O", 0.2208, 0.6672, 0.5897], ["Ga", 0.6118, 0.2906, 0.6131], ["O", 0.7265, 0.9477, 0.6864], ["Ga", 0.0319, 0.5029, 0.836], ["Ga", 0.7569, 0.9166, 0.516], ["Ga", 0.5841, 0.1048, 0.7338], ["O", 0.9555, 0.8708, 0.715], ["O", 0.5814, 0.3974, 0.9481], ["Ga", 0.3763, 0.6659, 0.8766], ["O", 0.8933, 0.2917, 0.771], ["O", 0.8494, 0.791, 0.7884], ["Ga", 0.2988, 0.413, 0.5054], ["O", 0.4681, 0.4374, 0.7901], ["O", 0.27, 0.2101, 0.9057], ["Ga", 0.8256, 0.8422, 0.689], ["N", 0.9249, 0.5223, 0.6417], ["O", 0.3923, 0.9074, 0.4683], ["Ga", 0.5889, 0.1225, 0.5284], ["O", 0.1314, 0.892, 0.595], ["N", 0.4967, 0.2866, 0.6484], ["O", 0.5373, 0.8529, 0.8263], ["O", 0.4928, 0.1712, 0.943], ["O", 0.9668, 0.0376, 0.847], ["O", 0.0747, 0.8949, 0.9336]]}, "structure_after_r2scan": {"lattice_angstrom": [[12.219, 0.0, 0.0], [0.0, 12.219, 0.0], [0.0, 0.0, 34.179]], "sites_fractional": [["In", 0.0036, 0.9751, 0.4563], ["In", 0.2266, 0.2081, 0.4468], ["In", 0.0223, 0.5108, 0.4497], ["In", 0.3159, 0.7358, 0.4649], ["In", 0.5115, 0.9875, 0.4419], ["In", 0.7155, 0.2165, 0.4484], ["In", 0.5215, 0.5042, 0.4389], ["In", 0.7664, 0.7828, 0.4407], ["As", 0.1202, 0.3627, 0.4047], ["As", 0.3741, 0.1163, 0.4024], ["As", 0.1397, 0.8584, 0.4112], ["As", 0.3739, 0.6212, 0.4034], ["As", 0.6338, 0.3645, 0.3993], ["As", 0.8772, 0.118, 0.4086], ["As", 0.6277, 0.875, 0.3937], ["As", 0.8872, 0.6309, 0.4021], ["In", 0.9904, 0.2444, 0.3591], ["In", 0.2404, 0.9901, 0.3601], ["In", 0.011, 0.7589, 0.3592], ["In", 0.242, 0.4921, 0.3589], ["In", 0.4952, 0.2473, 0.3574], ["In", 0.7586, 0.0101, 0.3569], ["In", 0.4949, 0.745, 0.3561], ["In", 0.7587, 0.5054, 0.3582], ["As", 0.125, 0.125, 0.3128], ["As", 0.375, 0.375, 0.3128], ["As", 0.125, 0.625, 0.3128], ["As", 0.375, 0.875, 0.3128], ["As", 0.625, 0.125, 0.3128], ["As", 0.875, 0.375, 0.3128], ["As", 0.625, 0.625, 0.3128], ["As", 0.875, 0.875, 0.3128], ["In", 0.0, 0.0, 0.2681], ["In", 0.25, 0.25, 0.2681], ["In", 0.0, 0.5, 0.2681], ["In", 0.25, 0.75, 0.2681], ["In", 0.5, 0.0, 0.2681], ["In", 0.75, 0.25, 0.2681], ["In", 0.5, 0.5, 0.2681], ["In", 0.75, 0.75, 0.2681], ["As", 0.125, 0.375, 0.2234], ["As", 0.375, 0.125, 0.2234], ["As", 0.125, 0.875, 0.2234], ["As", 0.375, 0.625, 0.2234], ["As", 0.625, 0.375, 0.2234], ["As", 0.875, 0.125, 0.2234], ["As", 0.625, 0.875, 0.2234], ["As", 0.875, 0.625, 0.2234], ["In", 0.0, 0.25, 0.1787], ["In", 0.25, 0.0, 0.1787], ["In", 0.0, 0.75, 0.1787], ["In", 0.25, 0.5, 0.1787], ["In", 0.5, 0.25, 0.1787], ["In", 0.75, 0.0, 0.1787], ["In", 0.5, 0.75, 0.1787], ["In", 0.75, 0.5, 0.1787], ["As", 0.125, 0.125, 0.1341], ["As", 0.375, 0.375, 0.1341], ["As", 0.125, 0.625, 0.1341], ["As", 0.375, 0.875, 0.1341], ["As", 0.625, 0.125, 0.1341], ["As", 0.875, 0.375, 0.1341], ["As", 0.625, 0.625, 0.1341], ["As", 0.875, 0.875, 0.1341], ["In", 0.0022, 0.996, 0.0898], ["In", 0.2632, 0.2412, 0.0915], ["In", 0.9948, 0.5096, 0.0888], ["In", 0.246, 0.7528, 0.0876], ["In", 0.4959, 0.0036, 0.0882], ["In", 0.744, 0.2548, 0.0893], ["In", 0.5022, 0.4977, 0.0858], ["In", 0.7568, 0.7404, 0.0881], ["As", 0.1334, 0.3737, 0.0545], ["As", 0.3859, 0.1392, 0.0398], ["As", 0.119, 0.8788, 0.0396], ["As", 0.3461, 0.6062, 0.0425], ["As", 0.6429, 0.3803, 0.0379], ["As", 0.8679, 0.1183, 0.0474], ["As", 0.6149, 0.8602, 0.0472], ["As", 0.8944, 0.6419, 0.0379], ["In", 0.011, 0.2434, 0.0139], ["In", 0.2237, 0.0364, 0.0032], ["In", 0.9968, 0.7894, 0.9808], ["In", 0.2306, 0.454, 0.993], ["In", 0.4968, 0.2823, 0.989], ["In", 0.7535, 0.9767, 0.0074], ["In", 0.4872, 0.7259, 0.0069], ["In", 0.8186, 0.4748, 0.997], ["O", 0.6568, 0.8503, 0.9041], ["O", 0.0469, 0.5141, 0.721], ["Ga", 0.5626, 0.6645, 0.63], ["O", 0.08, 0.6665, 0.9501], ["O", 0.0653, 0.6231, 0.8084], ["Ga", 0.0901, 0.0372, 0.8157], ["N", 0.593, 0.3924, 0.7223], ["Ga", 0.9965, 0.9296, 0.8872], ["O", 0.167, 0.4636, 0.6503], ["O", 0.4404, 0.6872, 0.5079], ["O", 0.6017, 0.1068, 0.4718], ["O", 0.1753, 0.0015, 0.8571], ["Ga", 0.8824, 0.3631, 0.6462], ["Ga", 0.7475, 0.5174, 0.8434], ["Ga", 0.6958, 0.517, 0.5764], ["Ga", 0.3012, 0.9435, 0.8403], ["Ga", 0.4876, 0.9239, 0.7791], ["O", 0.064, 0.41, 0.7885], ["Ga", 0.6044, 0.9367, 0.8604], ["Ga", 0.8686, 0.1556, 0.736], ["Ga", 0.8208, 0.3212, 0.8146], ["Ga", 0.7879, 0.9184, 0.925], ["Ga", 0.8729, 0.18, 0.8999], ["O", 0.2587, 0.8103, 0.816], ["Ga", 0.4592, 0.4797, 0.5964], ["Ga", 0.127, 0.9626, 0.5481], ["O", 0.4642, 0.8168, 0.9543], ["Ga", 0.0562, 0.5556, 0.6684], ["N", 0.2445, 0.2562, 0.5101], ["Ga", 0.8183, 0.6199, 0.6556], ["O", 0.7228, 0.6703, 0.8421], ["N", 0.5848, 0.4071, 0.5743], ["O", 0.2756, 0.5759, 0.7654], ["Ga", 0.8251, 0.0548, 0.8251], ["O", 0.8354, 0.4614, 0.9343], ["Ga", 0.1003, 0.7321, 0.6073], ["Ga", 0.4449, 0.9856, 0.5978], ["Ga", 0.1424, 0.1432, 0.6951], ["Ga", 0.5578, 0.3543, 0.5226], ["O", 0.6498, 0.6175, 0.4579], ["O", 0.8213, 0.1956, 0.8455], ["O", 0.0697, 0.1, 0.5585], ["O", 0.2369, 0.7175, 0.5198], ["O", 0.8399, 0.8613, 0.9729], ["Ga", 0.9236, 0.9017, 0.7638], ["O", 0.9966, 0.2616, 0.9113], ["O", 0.3646, 0.1328, 0.5917], ["Ga", 0.0872, 0.2036, 0.5167], ["Ga", 0.822, 0.748, 0.5911], ["Ga", 0.7098, 0.3174, 0.6996], ["O", 0.8658, 0.0645, 0.6068], ["O", 0.3638, 0.3996, 0.7065], ["Ga", 0.5728, 0.7417, 0.9257], ["Ga", 0.3688, 0.2405, 0.6298], ["O", 0.4698, 0.6312, 0.5861], ["Ga", 0.722, 0.024, 0.5888], ["O", 0.6432, 0.8289, 0.4912], ["Ga", 0.9584, 0.1054, 0.65], ["Ga", 0.8088, 0.7955, 0.8415], ["O", 0.843, 0.92, 0.4697], ["Ga", 0.4766, 0.4991, 0.943], ["O", 0.7319, 0.3284, 0.6441], ["Ga", 0.1251, 0.584, 0.7599], ["O", 0.0646, 0.7938, 0.8618], ["Ga", 0.171, 0.5755, 0.5221], ["O", 0.5924, 0.9744, 0.6161], ["O", 0.3393, 0.3926, 0.609], ["O", 0.7886, 0.6822, 0.7059], ["O", 0.1349, 0.2929, 0.7199], ["Ga", 0.4314, 0.327, 0.7494], ["O", 0.0394, 0.884, 0.5134], ["Ga", 0.352, 0.698, 0.5594], ["Ga", 0.22, 0.4581, 0.8949], ["Ga", 0.8429, 0.3586, 0.5193], ["O", 0.6076, 0.0038, 0.7714], ["O", 0.1457, 0.145, 0.7861], ["O", 0.5197, 0.687, 0.8811], ["Ga", 0.3678, 0.0979, 0.9172], ["O", 0.4649, 0.1807, 0.7473], ["Ga", 0.9371, 0.4214, 0.7452], ["O", 0.7402, 0.2381, 0.92], ["Ga", 0.6289, 0.1272, 0.9219], ["O", 0.8592, 0.0383, 0.7725], ["O", 0.48, 0.2247, 0.5265], ["O", 0.4567, 0.4218, 0.489], ["N", 0.9806, 0.1217, 0.7026], ["O", 0.6542, 0.4786, 0.8809], ["O", 0.1225, 0.1585, 0.9778], ["O", 0.3958, 0.9649, 0.8842], ["O", 0.6938, 0.0227, 0.9531], ["Ga", 0.5946, 0.9106, 0.6667], ["Ga", 0.2222, 0.4926, 0.5981], ["Ga", 0.7837, 0.6538, 0.7598], ["Ga", 0.3511, 0.9487, 0.7002], ["N", 0.9662, 0.6948, 0.5729], ["Ga", 0.7072, 0.39, 0.9179], ["O", 0.5386, 0.7756, 0.6618], ["O", 0.358, 0.537, 0.9085], ["Ga", 0.3808, 0.9214, 0.5232], ["O", 0.6533, 0.1678, 0.5802], ["Ga", 0.3402, 0.1591, 0.5392], ["O", 0.7169, 0.1742, 0.7196], ["Ga", 0.1475, 0.2363, 0.9318], ["N", 0.7141, 0.6326, 0.6128], ["Ga", 0.5855, 0.6941, 0.5032], ["O", 0.8724, 0.8305, 0.8887], ["Ga", 0.3201, 0.1296, 0.7676], ["O", 0.7709, 0.8698, 0.5679], ["O", 0.858, 0.5297, 0.7694], ["O", 0.8649, 0.7663, 0.642], ["Ga", 0.3296, 0.7252, 0.7774], ["O", 0.6756, 0.5943, 0.5301], ["O", 0.2621, 0.0172, 0.5293], ["O", 0.3053, 0.9938, 0.9522], ["O", 0.96, 0.3822, 0.9849], ["O", 0.635, 0.6223, 0.776], ["O", 0.8876, 0.0357, 0.9133], ["Ga", 0.1087, 0.7759, 0.8103], ["Ga", 0.9807, 0.7413, 0.5187], ["O", 0.2669, 0.0703, 0.7209], ["O", 0.9584, 0.249, 0.6234], ["O", 0.2458, 0.2316, 0.6602], ["Ga", 0.1012, 0.792, 0.7027], ["Ga", 0.498, 0.4056, 0.6783], ["N", 0.4137, 0.645, 0.8189], ["Ga", 0.3513, 0.5051, 0.8071], ["O", 0.3533, 0.9668, 0.6419], ["O", 0.2131, 0.8823, 0.6863], ["O", 0.0487, 0.6264, 0.4939], ["Ga", 0.1232, 0.7516, 0.9093], ["O", 0.0639, 0.4953, 0.8855], ["Ga", 0.2031, 0.9504, 0.6371], ["O", 0.8425, 0.7155, 0.4962], ["O", 0.3023, 0.2813, 0.7776], ["Ga", 0.229, 0.3639, 0.6848], ["O", 0.835, 0.4587, 0.5624], ["Ga", 0.6081, 0.4714, 0.7688], ["N", 0.16, 0.3927, 0.9407], ["O", 0.2494, 0.4601, 0.8427], ["O", 0.7279, 0.0422, 0.5331], ["O", 0.1434, 0.7355, 0.7508], ["O", 0.3723, 0.0169, 0.7998], ["Ga", 0.3513, 0.8724, 0.9259], ["O", 0.8592, 0.3673, 0.701], ["O", 0.4856, 0.0166, 0.5428], ["N", 0.9436, 0.2522, 0.5288], ["O", 0.559, 0.6235, 0.9608], ["O", 0.2798, 0.7572, 0.901], ["Ga", 0.777, 0.5801, 0.4893], ["O", 0.0948, 0.4918, 0.565], ["O", 0.5025, 0.9948, 0.6991], ["O", 0.8672, 0.4632, 0.48], ["O", 0.3933, 0.419, 0.9795], ["O", 0.6989, 0.3138, 0.5026], ["O", 0.515, 0.5243, 0.6466], ["O", 0.8822, 0.4388, 0.8437], ["Ga", 0.9936, 0.4146, 0.9302], ["O", 0.1092, 0.0634, 0.6461], ["O", 0.0566, 0.9074, 0.7881], ["Ga", 0.5658, 0.6895, 0.8258], ["Ga", 0.151, 0.2925, 0.7741], ["O", 0.6981, 0.408, 0.8065], ["N", 0.0822, 0.701, 0.6603], ["O", 0.2021, 0.4849, 0.4788], ["O", 0.6021, 0.0777, 0.8733], ["O", 0.3964, 0.8377, 0.7469], ["O", 0.3041, 0.5048, 0.5471], ["Ga", 0.9583, 0.5372, 0.5824], ["O", 0.7442, 0.9337, 0.8363], ["O", 0.3856, 0.8482, 0.5698], ["O", 0.0939, 0.1189, 0.4709], ["Ga", 0.9373, 0.1722, 0.575], ["O", 0.2304, 0.6511, 0.5948], ["Ga", 0.6139, 0.2822, 0.6113], ["O", 0.7302, 0.9352, 0.6871], ["Ga", 0.0263, 0.4936, 0.8339], ["Ga", 0.7571, 0.905, 0.5145], ["Ga", 0.5844, 0.0965, 0.7314], ["O", 0.9574, 0.8567, 0.7144], ["O", 0.579, 0.3875, 0.9464], ["Ga", 0.3739, 0.6568, 0.8736], ["O", 0.8899, 0.281, 0.7694], ["O", 0.8477, 0.7801, 0.7867], ["Ga", 0.3064, 0.4035, 0.5056], ["O", 0.4685, 0.4294, 0.7872], ["O", 0.2676, 0.1981, 0.9046], ["Ga", 0.8282, 0.8285, 0.688], ["N", 0.9262, 0.5123, 0.6385], ["O", 0.3915, 0.8929, 0.4713], ["Ga", 0.5944, 0.1184, 0.5283], ["O", 0.1407, 0.8789, 0.5944], ["N", 0.5064, 0.2732, 0.6496], ["O", 0.5358, 0.8447, 0.8238], ["O", 0.4907, 0.1617, 0.9417], ["O", 0.9645, 0.0264, 0.8449], ["O", 0.0726, 0.885, 0.932]]}, "definitions": "The barrier for holes is the channel's valence edge less the insulator's, and that for electrons is the insulator's conduction edge less the channel's. By our own rule, the glass's valence edge passes over one filled level for every 20 anions, which in oxides usually puts it 0.2 to 0.7 eV under the highest, and with nitrogen can put it further. Its conduction edge passes over up to as many empty levels that are spread over fewer than ten atoms.", "run_times": ["r²SCAN and HSE06 on the channel's crystal in our DFT code (8 atoms): 52 s on 16 vCPUs (AMD EPYC).", "melt, quench and vibrations of the glass with PET-MAD, 6 runs (124 atoms): 2,705 to 3,780 s each on 4 vCPUs (AMD EPYC).", "r²SCAN relaxation of the glass in our DFT code, 6 runs (124 atoms): 162 to 2,187 s each on 16 vCPUs (AMD EPYC, Intel Xeon).", "levels of the glass in our DFT code, once with HSE06 and twice with dielectric-dependent PBE0, 6 runs (124 atoms): 413 to 1,172 s each on 16 vCPUs (AMD EPYC, Intel Xeon).", "melt and quench of the insulator on the channel with PET-MAD, 10 runs (284 atoms): 1,095 to 2,236 s each on 16 vCPUs (AMD EPYC, Intel Xeon).", "r²SCAN relaxation of the stack in our DFT code, 10 runs (284 atoms): 265 to 1,546 s each on 16 vCPUs (AMD EPYC, Intel Xeon)."]}